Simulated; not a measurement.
{"formula": "Ca2Bi2O5", "space_group": "P2_1/c", "property": "Seebeck coefficient against doping and temperature", "of": {"carriers": "electrons"}, "method": {"name": "Boltzmann equation at a constant relaxation time, on HSE06's bands with spin–orbit coupling, as our own script fitted them to its levels and r²SCAN's", "program": "The DFT code and BoltzTraP2 26.3.1", "known_error": "In our only tests with gaps over 1 eV in r²SCAN, on three oxides and TiCoSb, whose gaps reach 2.2 eV, it fell short of all 14 measured coefficients, typically by a third."}, "notes": ["BoltzTraP2 interpolated the bands from 183 k-points that symmetry leaves distinct, and misses further points near the edges by about 1 meV.", "Each mass is that of one parabolic band with as many electrons and the same conductivity or Seebeck coefficient.", "While one sign of carrier conducts, the coefficient depends on how the relaxation time changes with energy, and not on its length. The second set of values has scattering in proportion to the density of states, which in doped crystals missed measurements by more, nearly always falling short, and sometimes had the wrong sign.", "The highest power factor is sought among the dopings of 10¹⁷ to 10²¹ per cm³ that give the coefficient the carriers' own sign, and leave the Fermi level within 0.5 eV of the gap.", "Doping only moves the Fermi level in the static crystal's bands, which is crude at 10²¹ per cm³. Phonon drag and polarons are left out, and whether the crystal can be so doped or so heated isn't calculated.", "The remaining notes are on the crystal's structure and ground state.", "With spin–orbit coupling a gap in r²SCAN is usually too narrow, so it needn't be nearer the real one than the gap without."], "caution": "Some of these results are doubtful; see the notes after them.", "structure": {"cell": {"a": 7.034, "b": 6.665, "c": 6.243, "beta": 104.15}, "sites": [["Ca", "4e", 0.3892, 0.0811, 0.2093], ["Bi", "4e", 0.1235, 0.6187, 0.2297], ["O", "2a", 0, 0, 0], ["O", "4e", 0.3104, 0.6779, 0.9396], ["O", "4e", 0.3339, 0.1041, 0.8197]], "relaxed_in": "r²SCAN", "starting_structure": "a guess, made by putting other elements into another crystal's structure, and relaxing or resizing it with learned potentials"}, "values": {"net_doping_per_cm3": [1e+18, 1e+19, 1e+20, 1e+21], "seebeck_coefficient_microvolt_per_K": {"300 K": [-574, -376, -187, -36], "600 K": [-645, -447, -250, -66], "900 K": [-680, -481, -283, -89]}, "seebeck_coefficient_with_scattering_by_density_of_states_microvolt_per_K": {"300 K": [-522, -328, -158, -29], "600 K": [-621, -423, -231, -53], "900 K": [-661, -462, -266, -72]}, "seebeck_coefficient_by_axis_microvolt_per_K": {"best conducting": {"300 K": [-577, -379, -189, -34], "600 K": [-646, -448, -251, -66], "900 K": [-680, -482, -284, -90]}, "second": {"300 K": [-567, -370, -182, -37], "600 K": [-642, -444, -248, -61], "900 K": [-675, -477, -278, -78]}, "third": {"300 K": [-537, -340, -162, -66], "600 K": [-656, -459, -271, -116], "900 K": [-721, -523, -329, -145]}}, "conductivity_over_relaxation_time_1e18_per_ohm_m_s": {"300 K": [0.028, 0.28, 2.7, 23], "600 K": [0.026, 0.26, 2.5, 22], "900 K": [0.024, 0.24, 2.4, 20]}, "conductivity_over_relaxation_time_by_axis_1e18_per_ohm_m_s": {"best conducting": {"300 K": [0.062, 0.61, 6.0, 51], "600 K": [0.057, 0.57, 5.6, 49], "900 K": [0.053, 0.53, 5.2, 45]}, "second": {"300 K": [0.022, 0.21, 2.0, 17], "600 K": [0.019, 0.19, 1.9, 16], "900 K": [0.017, 0.17, 1.7, 14]}, "third": {"300 K": [0.0014, 0.013, 0.11, 1.2], "600 K": [0.0011, 0.011, 0.11, 1.3], "900 K": [0.0012, 0.012, 0.12, 1.4]}}, "fermi_level_above_the_conduction_band_bottom_eV": {"300 K": [-0.11, -0.05, 0.02, 0.2], "600 K": [-0.27, -0.15, -0.02, 0.2], "900 K": [-0.45, -0.27, -0.08, 0.19]}, "conductivity_mass_in_electron_masses": {"300 K": [1.0, 1.0, 1.0, 1.2], "600 K": [1.1, 1.1, 1.1, 1.3], "900 K": [1.2, 1.2, 1.2, 1.4]}, "seebeck_mass_in_electron_masses": {"300 K": [1.9, 1.9, 1.8, 1.2], "600 K": [1.6, 1.6, 1.6, 1.1], "900 K": [1.4, 1.4, 1.4, 1.0]}, "highest_power_factor_over_relaxation_time_1e10_W_per_m_K2_s": {"300 K": 9.7, "600 K": 19, "900 K": 25}, "doping_at_that_power_factor_per_cm3": {"300 K": 1e+20, "600 K": 3e+20, "900 K": 3e+20}, "seebeck_coefficient_at_that_power_factor_microvolt_per_K": {"300 K": -157, "600 K": -170, "900 K": -178}, "gap_of_these_bands_eV": 2.74}, "ground_state": {"method": "r²SCAN", "program": "dft", "energy_above_hull_meV_per_atom": 51, "magnetic_order": "none"}, "notes_on_the_results": {"notes": ["The bands are r²SCAN's, corrected by a fit to HSE06's own levels at 38 k-points. Near the edges the fit misses a point that is left out of it by about 2 meV, on average.", "The bands have a gap of 2.74 eV, against a gap of 2.20 eV in r²SCAN with spin–orbit coupling.", "Within 0.3 eV of their bottom, the conduction bands have minima at Γ (one valley).", "The values without an axis are for grains of all orientations side by side. In so low a symmetry the axes are the conductivity's principal ones, which are found anew at each doping and temperature. It can conduct under 5% as well along the third as it does at best, so the coefficient there is of little use.", "The remaining notes are on the crystal's structure and ground state.", "Another structure of this formula, one from the Materials Project in space group P-1, lies 44 meV per atom below the crystal.", "Without spin–orbit coupling, a wide gap in r²SCAN of an oxide of Bi is typically within about 10% of the measured edge of absorption."]}, "run_times": {"this_property": ["r²SCAN+SOC single point with band energies, 6 runs (18 atoms, 36 k-points): from 16 s (bands at 48 k-points) to 63 s (bands at 30 k-points) on 16 vCPUs, summing to 3.3 min.", "Gaussian-process model of a hybrid's correction to the bands, 3 runs: 1 s each on 4 vCPUs (AMD EPYC), summing to 3 s.", "HSE06+SOC single point with band energies, 3 runs (18 atoms, 18 k-points, light settings): from 1.7 min (bands at 12 k-points) to 1.9 min (bands at 9 k-points) on 32 vCPUs (Intel Xeon), summing to 5.5 min.", "BoltzTraP2, band interpolation and Boltzmann transport (18 atoms, 6 bands, 183 irreducible k-points): 5 s on 4 vCPUs (AMD EPYC).", "BoltzTraP2, band interpolation and search for valleys (18 atoms, 6 bands, 183 irreducible k-points): 3 s on 4 vCPUs (AMD EPYC).", "Together these used 3.8 vCPU-hours."]}}